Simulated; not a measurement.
{"formula": "Nb3Ir", "space_group": "Pm-3n", "property": "relaxed structure and ground state", "method": {"name": "PBE", "program": "dft", "in_general": "The crystal is relaxed with density functional theory in a plane-wave PAW code, using PBE, a GGA functional, with spin. DFT starts from a learned potential's guess (PET-MAD or PET-OMat) where that lies near the starting structure, and from the starting structure too where the guess goes far. A few collinear magnetic orders are tried wherever a moment survives, and the relaxation keeps the starting symmetry unless such an order lowers it. All this is at 0 K, for perfectly ordered crystals, without zero-point energy, spin–orbit coupling, a Hubbard U or long-range dispersion forces."}, "values": {"volume_Å3_per_atom": 17.21, "density_g_per_cm3": 11.36, "formation_energy_eV_per_atom": -0.432, "band_gap_eV": 0.0, "magnetic_order": "none"}, "structure": {"cell": {"a": 5.164}, "sites": [["Nb", "6c", 0.25, 0, 0.5], ["Ir", "2a", 0, 0, 0]], "relaxed_in": "PBE", "starting_structure": "a measured one from the Crystallography Open Database", "before_relaxation": {"space_group": "Pm-3n", "cell": {"a": 5.131}, "sites": [["Nb", "6c", 0.25, 0, 0.5], ["Ir", "2a", 0, 0, 0]]}}, "measured": ["Measured at an unlisted temperature: a = 5.131 Å (Geller et al., Journal of the American Chemical Society 77, 1502, 1955; COD 4124664). The relaxed volume is 1.9% larger."], "notes_on_the_results": {"notes": ["Relaxed Nb₃Ir: space group Pm-3n, 8 atoms in the primitive cell, 17.21 Å³ per atom, 11.36 g/cm³", "Neighbours: Nb has 10 Nb (2 at 2.58 and 8 at 3.16 Å) and 4 Ir at 2.89 Å. Ir has 12 Nb at 2.89 Å [icosahedron].", "Formation energy: −0.432 eV per atom, from bcc Nb (space group Im-3m) and fcc Ir (space group Fm-3m).", "Magnetism: no moments. No lower state came from starting with parallel or opposed spins.", "Band gap (PBE): none, so it is a metal. The density of states at the Fermi level, averaged over about 0.1 eV, is 0.66 per eV per atom."]}, "run_times": {"this_calculation": ["PBE single point, 10 runs: from 5 s (8 atoms, 256 k-points, light settings) to 26 s (16 atoms, 128 k-points, spin-polarised, light settings) on 4 vCPUs, summing to 1.8 min.", "PBE relaxation (8 atoms, 7×7×7 k-mesh, 4 steps): 7 s on 4 vCPUs (Intel Xeon).", "PBE single point with band energies (8 atoms, 500 k-points, bands at 78 k-points): 15 s on 4 vCPUs (Intel Xeon).", "Together these used 8.5 vCPU-minutes."]}}